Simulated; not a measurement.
{"formula": "Pd6CuZn", "space_group": "P4/mmm", "property": "optical response and colour of a metal", "method": {"name": "r²SCAN", "program": "dft", "known_error": "In our tests on 21 metals, its reflectance near 633 nm missed the measured one by 4 percentage points in the median, but by 19 to 28 in copper, TiN and AuAl₂, and in an earlier test by 38 in VN."}, "notes": ["The spectrum is that of independent particles, without local fields or spin–orbit coupling. The free electrons' damping isn't calculated, but taken as 0.1 eV. The transitions between bands are smeared by 0.1 eV, and their lifetimes, which would smooth peaks and dips, are left out.", "A reflectance is a flat surface's at normal incidence, and the colour is that of its mirror reflection in daylight. They and ε are means over polarisations. The film is free-standing and has that mean ε, and the sunlight is AM1.5G. The sphere is far smaller than the wavelength, and a value for a range is a mean over photon energy.", "The lowest plasmon is taken as the first energy at which ε₁ rises through zero with an ε₂ under 2, or under 5 if that zero is sharp."], "values": {"unscreened_plasma_energy_of_free_electrons_eV": 6.25, "polarisation_of_plasmon_and_onset": "none, as they are those of the mean ε", "lowest_plasmon_eV": null, "interband_onset_eV": null, "reflectance_percent": {"450 nm": 64, "550 nm": 64, "633 nm": 67, "650 nm": 67}, "permittivity_at_633_nm": {"ε1": -12, "ε2": 18}, "interband_ε2": {"0.5 eV": 72, "0.75 eV": 40, "1 eV": 26, "1.25 eV": 25, "1.5 eV": 22, "2 eV": 17, "3 eV": 8.5, "5 eV": 6.5}, "plasmonic_quality_−ε1/ε2_at_633_nm": 0.63, "colour_CIELAB": {"L*": 84, "a*": 1, "b*": 1, "C*": 2}, "sunlight_absorbed_by_an_opaque_piece_percent": 28, "daylight_through_a_10_nm_film_percent": 24, "width_of_hyperbolic_range_eV": 0.0, "absorption_of_a_small_sphere_in_water_um2_per_um3": {"400 to 700 nm": 18, "700 to 1350 nm": 4.0}, "mean_interband_ε2_from_800_to_2500_nm": 34}, "structure": {"cell": {"a": 3.873, "c": 7.639}, "sites": [["Pd", "1a", 0, 0, 0], ["Pd", "1b", 0, 0, 0.5], ["Pd", "4i", 0, 0.5, 0.2487], ["Cu", "1c", 0.5, 0.5, 0], ["Zn", "1d", 0.5, 0.5, 0.5]], "relaxed_in": "r²SCAN", "starting_structure": "a calculated one from the Alexandria database"}, "ground_state": {"method": "r²SCAN", "program": "dft", "energy_above_hull_meV_per_atom": 25, "magnetic_order": "none"}, "notes_on_the_results": {"notes": ["The free electrons' plasma energy is 6.25 eV (6.2 across c and 6.3 along c). The mean ε₁ first rises through zero at 7.35 eV, but with an ε₂ of 2.4 that is too damped to count as a plasmon. With such a loss a zero counts only if its width is under a fifth of its energy, and this one's width is 4.69 eV. The mean ε has no plasmon up to 24 eV.", "The mean ε₂ of the transitions between bands is already over 1 at 0.3 eV, the lowest energy that is looked at, so no onset is given.", "The absorption of a small sphere of it in water has no strong, clear peak between 0.5 and 5 eV, but rises to 78 μm² per μm³ by 5 eV. The sphere's plasmon needs ε₁ near −3.5 and a small ε₂."]}, "run_times": {"this_property": ["r²SCAN single point with independent-particle optics (8 atoms, 512 k-points, 138 bands, k·p interpolation between the k-points): 1.9 min on 4 vCPUs (AMD EPYC)."]}}